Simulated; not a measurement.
{"material": "amorphous Si₈₁H₁₉ at 2.246 g/cm³", "nominal_atomic_percent": {"H": 19.0, "Si": 81.0}, "how_its_cells_were_made": "Learned potentials (NEPs) cooled 6 melts of about 116 atoms (starting temperature 1900 to 2200 K) at 4.2 to 19 K/ps, at the stated density. Of several coolings of each, the amorphous one of lowest energy was annealed by the learned potential PET-MAD. The amorphous ones were 4 from NEP89 and 2 from the NEP fitted to PBEsol. VASP, in r²SCAN+rVV10 without spin, then relaxed each glass's atoms at 0 K. Springs hindered gas molecules from forming while it was hot. The density is an input. So fast a quench leaves far more dangling bonds than a real film has, and the composition may really crystallise or unmix.", "cell": "Number 1 of 6. One cell's values scatter about the glass's.", "atoms_in_the_cell": {"H": 22, "Si": 94}, "structure": {"method": "A learned potential's quench, last relaxed in r²SCAN+rVV10 by our DFT code.", "cubic_cell_side_angstrom": 12.532, "positions_angstrom": {"H": [[3.54, 8.43, 4.06], [7.19, 6.13, 3.5], [6.98, 8.85, 6.42], [7.38, 1.05, 11.29], [3.15, 3.15, 8.75], [2.37, 3.96, 12.17], [5.8, 7.98, 3.07], [11.44, 9.62, 4.35], [4.73, 1.78, 1.28], [7.6, 3.17, 11.01], [8.35, 10.53, 0.21], [8.09, 12.06, 1.96], [0.69, 11.88, 12.52], [5.5, 1.38, 9.67], [0.78, 6.96, 10.33], [4.99, 2.69, 11.11], [1.7, 5.01, 1.56], [10.61, 12.41, 7.56], [2.61, 11.67, 1.56], [1.19, 0.41, 1.74], [8.71, 11.49, 10.71], [5.53, 8.86, 12.16]], "Si": [[10.38, 7.02, 3.22], [10.14, 0.76, 4.61], [7.84, 10.52, 9.97], [4.63, 8.81, 10.86], [9.07, 2.98, 11.18], [0.22, 3.84, 9.32], [11.34, 9.9, 10.64], [5.16, 3.66, 5.47], [9.55, 4.87, 2.88], [3.76, 9.73, 4.79], [11.39, 11.42, 1.81], [8.47, 5.46, 0.87], [12.04, 1.91, 4.01], [6.06, 6.89, 4.1], [10.97, 11.76, 6.25], [12.39, 7.77, 2.03], [0.68, 7.71, 7.8], [6.66, 5.02, 9.52], [8.0, 1.06, 7.79], [1.16, 10.2, 10.28], [7.76, 11.15, 7.65], [7.81, 7.67, 0.51], [3.02, 2.64, 5.75], [11.03, 12.4, 10.58], [1.96, 5.83, 4.49], [6.47, 4.27, 0.86], [2.59, 9.33, 11.87], [0.82, 12.3, 11.08], [5.49, 10.89, 10.16], [9.81, 1.62, 9.32], [3.84, 6.61, 0.74], [9.24, 10.08, 6.1], [7.26, 11.34, 0.8], [4.52, 4.78, 2.01], [4.49, 12.5, 11.57], [0.84, 11.48, 6.5], [7.12, 2.23, 1.75], [5.76, 10.72, 4.0], [11.0, 4.59, 5.96], [1.28, 6.1, 11.46], [5.38, 10.98, 7.82], [9.44, 11.75, 3.0], [3.81, 9.43, 7.14], [6.51, 0.78, 12.47], [8.85, 4.98, 8.67], [3.65, 2.63, 1.87], [8.35, 6.09, 6.67], [6.55, 2.08, 4.2], [11.32, 6.83, 5.38], [8.03, 8.25, 10.67], [2.06, 2.62, 0.23], [5.42, 10.31, 1.76], [11.58, 3.66, 2.49], [2.0, 2.25, 9.05], [1.46, 4.28, 6.11], [4.77, 7.43, 7.76], [10.89, 0.64, 0.33], [8.88, 4.36, 5.12], [12.18, 4.4, 11.55], [9.97, 5.11, 11.59], [12.29, 2.6, 0.51], [3.69, 5.54, 8.59], [4.5, 0.39, 6.95], [1.68, 9.82, 8.05], [5.4, 4.07, 7.8], [9.69, 6.72, 9.96], [3.63, 5.66, 11.03], [8.43, 2.04, 5.6], [8.15, 10.06, 3.98], [0.68, 5.44, 2.56], [5.41, 4.11, 11.3], [3.56, 11.06, 0.6], [0.92, 7.66, 5.46], [1.43, 5.48, 8.13], [4.28, 5.44, 4.21], [10.97, 9.39, 0.67], [1.74, 7.6, 0.63], [5.05, 0.36, 4.61], [6.52, 7.43, 6.29], [1.7, 10.94, 4.36], [9.11, 8.69, 2.16], [5.6, 8.09, 1.12], [6.04, 7.32, 9.75], [9.34, 2.25, 0.93], [3.11, 1.46, 3.77], [12.32, 2.68, 6.17], [2.19, 0.87, 7.15], [9.87, 7.95, 6.81], [0.27, 9.21, 3.87], [11.1, 8.19, 8.85], [5.8, 1.81, 8.28], [10.83, 3.41, 8.06], [1.13, 0.38, 3.22], [2.59, 1.21, 11.01]]}}, "density": {"method": "It's an input.", "g_per_cm3": 2.25}, "pressure": {"method": "The static pressure at that density, in r²SCAN+rVV10 by our DFT code.", "known_error": "It was within 1.5 GPa of VASP's in 19 films. It depends on the quench, and isn't a prediction of a deposited film's stress.", "gpa": 1.4}, "thermal_conductivity": {"method": "Calculated by the harmonic theory of Allen and Feldman, in r²SCAN+rVV10 without spin, by our plane-wave PAW DFT code. That relaxed the cell's atoms again at its volume, to 0.003 eV/Å, and found its force constants by perturbation theory, at 500 eV and the k-point (¼, ¼, ¼). They were interpolated to 4×4×4 wavevectors. The long-ranged forces of the Born charges are left out in this cell, where the filled and empty levels at that k-point, which may be a defect's, lie within 0.5 eV, and the levels there are smeared by 0.05 eV. A mode's diffusivity sums its couplings to the others by the heat flux, and we gave that sum's delta function a Gaussian's standard deviation of 1.1 meV, which is four spacings of the lower half of the modes. The modes have Bose–Einstein statistics, and the structure is frozen at every temperature. Anharmonicity, the long free paths of sound waves, any electrons' heat and a film's interfaces are left out.", "known_error": "It failed its check, and can read far too low. For 17 films of silicon nitride, silicon and carbon at room temperature, it gave a median 0.7 of the measured value, and 0.4 to 1.0 for eight in ten. It told them apart no better than one constant does. Hydrogenated silicon came out at a third of the measured value, and a bulk diamond-like carbon at under a tenth. Three carbon films read 0.8 to 1.5 at room temperature, and 0.4 to 0.9 at 100 K.", "cautions": ["Some of these results are doubtful; see the notes after them."], "at_300_k_w_per_m_k": 0.629, "along_x_y_and_z_at_300_k_w_per_m_k": [0.641, 0.647, 0.598], "by_temperature_w_per_m_k": {"100 K": 0.392, "150 K": 0.503, "200 K": 0.567, "250 K": 0.605, "300 K": 0.629, "400 K": 0.655, "500 K": 0.669, "600 K": 0.676}, "notes_on_the_results": {"cautions": ["In this cell, halving or doubling the Gaussian changes the value at 100 K by 14%."]}}, "run_times": ["r²SCAN+rVV10 relaxation, perturbation theory and Allen–Feldman sums in our DFT code (116 atoms): 1,588 s on 16 vCPUs (AMD EPYC)."]}